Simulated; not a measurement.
{"material": "amorphous Ge₃₆Se₆₄", "family": "infrared chalcogenide glasses", "design": {"base": "Se", "second": "Ge", "second_percent": 36, "third": null, "third_percent": 0, "fourth": null, "fourth_percent": 0}, "nominal_atomic_percent": {"Ge": 36.0, "Se": 64.0}, "method": "One cell of this glass, which learned potentials quenched from the melt and DFT then relaxed. One cell's values scatter about the glass's. The melts were cooled under a load, which was chosen to bring six trial glasses near their measured densities. So fast a quench leaves more disorder than a real glass has, and the composition may really crystallise or unmix. VASP then calculated the cells in r²SCAN+rVV10 at one k-point, without spin. A cell counts as relaxed if no force is over 0.15 eV/Å. A learned potential proposes how the ions follow a strain or a field, and directions in which it slides are pinned. That can leave one cell's modulus a fifth too high. The moduli are Voigt's averages, an upper bound. Neighbours are counted within 0.4 Å of the sum of their covalent radii but not across four-membered rings, and their means are over the atoms. The mean bond length averages each kind of bond's median. The formation energy is from the elements' crystals and molecules, whose runs had their own cutoff and k-meshes, with no correction. The electrons' responses are plain r²SCAN's. The spectrum is of independent electrons on a finer mesh, with the empty bands raised by HSE06's shift. Tauc's line is fitted where α is 100,000 to 400,000 per cm. The index is at 1550 nm, from that spectrum alone. The index leaves out the defects' absorption, below the Tauc gap or under 0.25 eV in r²SCAN. A nearly gapless cell's index can be a fifth from the others'.", "check_against_measurements": {"summary": "Against measurements on chalcogenide films and glasses, this method's mean error, and its root-mean-square error in a change, were: density 3% low and 4% (32 cases, and 1 with no value); Young's modulus 14% low and 20% (32 cases); index 7% high and 11% (18 cases); dielectric constant κ 4% high and 24% (8 cases, and 2 with no value); Tauc gap 22% low and 29% (27 cases). Over amorphous materials of all sorts, they were 1% high and 2% for 50 bond lengths, and 1% high and 13% for 53 coordination numbers. Between like materials the Tauc gap did no better than predicting no change. There were too few cases to judge dielectric constant κ. No formation energy or thermal conductivity was compared.", "properties": {"density": {"bar": "met", "least_change_taken_as_resolved": "10%"}, "Young's modulus": {"bar": "missed, with an error in a change of 20%, against a bar of 13% and 44% for predicting no change", "least_change_taken_as_resolved": "22%"}, "refractive index": {"bar": "missed, with an error in a change of 11%, against a bar of 3.5% and 22% for predicting no change", "least_change_taken_as_resolved": "13%"}, "mean bond length": {"bar": "missed, with an error in a change of 2.7% among films, against a bar of 2% and 22% for predicting no change", "least_change_taken_as_resolved": "4%"}, "mean coordination number": {"bar": "missed, with an error in a change of 13% (15% among films), against a bar of 10% and 69% for predicting no change", "least_change_taken_as_resolved": "17%"}}, "failed": {"Tauc gap, between like materials": "an error in a change of 29%, against a bar of 9% and 24% for predicting no change"}}, "atoms_in_the_cell": {"Ge": 36, "Se": 64}, "density_g_per_cm3": 4.265, "youngs_modulus_gpa": 19.357, "mean_coordination": 2.74, "mean_bond_length_angstrom": 2.386, "formation_energy_ev_per_atom": -0.191, "static_dielectric_constant": 10.078, "refractive_index": 2.642, "tauc_gap_ev": 1.287, "bulk_modulus_gpa": 14.841, "shear_modulus_gpa": 7.546, "electronic_dielectric_constant": 6.851, "hse06_gap_between_levels_at_gamma_ev": 1.233, "failures": [], "structure_from_the_learned_potential": {"cubic_cell_side_angstrom": 14.251, "positions_angstrom": {"Ge": [[1.068, 12.514, 12.932], [0.575, 7.077, 3.034], [1.88, 8.062, 6.587], [11.843, 13.139, 11.909], [1.634, 8.895, 14.107], [9.496, 10.575, 12.236], [7.378, 13.859, 2.466], [8.775, 10.353, 1.662], [8.573, 5.778, 4.783], [3.073, 8.195, 10.011], [10.266, 8.312, 7.091], [7.006, 3.12, 6.596], [3.495, 0.569, 11.459], [10.608, 13.038, 3.108], [12.329, 1.293, 4.353], [10.628, 11.45, 8.889], [13.302, 12.248, 1.656], [7.328, 10.246, 9.459], [11.529, 4.834, 2.575], [1.848, 6.219, 12.756], [12.207, 1.638, 10.216], [5.802, 2.499, 9.393], [0.164, 6.33, 9.441], [10.728, 4.528, 11.573], [13.682, 1.008, 7.248], [5.095, 0.18, 14.012], [6.119, 8.441, 4.012], [13.292, 4.594, 0.06], [13.155, 6.374, 6.107], [4.675, 9.715, 7.055], [1.758, 14.014, 5.599], [4.789, 0.979, 4.454], [7.09, 4.456, 12.509], [2.545, 13.854, 2.069], [8.504, 6.121, 0.524], [8.48, 5.925, 9.605]], "Se": [[7.274, 9.926, 11.8], [3.499, 1.962, 9.575], [12.601, 4.535, 4.673], [12.122, 13.365, 9.505], [13.238, 11.401, 12.747], [7.646, 12.203, 0.772], [1.925, 12.434, 3.836], [6.265, 4.97, 0.401], [8.397, 12.131, 8.548], [3.911, 8.703, 3.186], [11.422, 1.035, 6.684], [6.666, 6.352, 11.242], [6.244, 6.177, 4.775], [5.097, 10.943, 9.032], [9.186, 0.554, 3.736], [11.68, 6.607, 7.981], [11.253, 13.411, 0.918], [9.514, 12.925, 12.137], [9.098, 4.67, 2.65], [12.712, 13.009, 4.178], [6.177, 2.885, 4.374], [10.982, 9.788, 10.535], [12.444, 1.083, 12.521], [10.34, 6.759, 11.081], [0.034, 7.761, 12.712], [8.098, 8.15, 8.285], [6.786, 1.342, 0.962], [13.745, 8.375, 5.013], [3.522, 7.471, 13.849], [12.287, 2.906, 1.387], [6.906, 2.334, 11.48], [0.841, 9.35, 2.007], [0.657, 14.107, 0.564], [2.633, 10.454, 6.279], [2.595, 10.728, 12.951], [3.465, 1.802, 13.476], [0.504, 13.126, 7.379], [9.88, 7.754, 4.781], [9.172, 4.101, 6.333], [0.837, 8.667, 8.891], [5.702, 4.46, 8.066], [11.439, 10.397, 6.912], [9.81, 10.865, 3.698], [13.054, 4.321, 11.981], [2.501, 5.633, 10.527], [6.604, 10.071, 5.655], [0.859, 5.441, 7.098], [5.905, 13.19, 4.189], [12.207, 6.506, 1.022], [2.876, 6.963, 4.33], [3.202, 1.748, 2.81], [7.303, 8.493, 1.927], [1.484, 13.67, 10.938], [5.379, 13.416, 11.851], [3.79, 0.51, 6.529], [7.097, 1.14, 7.883], [4.263, 12.652, 1.067], [0.518, 1.83, 5.238], [1.392, 4.537, 0.164], [14.162, 2.407, 9.113], [10.301, 9.57, 14.232], [10.323, 3.016, 9.753], [4.237, 7.479, 7.811], [9.337, 3.891, 13.424]]}}, "structure_relaxed_by_dft": {"cubic_cell_side_angstrom": 14.399, "positions_angstrom": {"Ge": [[1.018, 12.695, 13.025], [0.635, 7.207, 3.001], [1.694, 8.39, 6.709], [11.983, 13.397, 11.755], [1.599, 9.055, 14.276], [9.702, 10.62, 12.394], [7.505, 13.986, 2.487], [8.86, 10.466, 1.696], [8.511, 5.826, 4.759], [2.871, 8.28, 10.135], [10.28, 8.251, 7.158], [7.035, 3.142, 6.691], [3.59, 0.575, 11.616], [10.764, 13.14, 3.107], [12.607, 1.303, 4.351], [10.955, 11.399, 9.078], [13.54, 12.376, 1.793], [7.542, 10.28, 9.587], [11.646, 4.872, 2.616], [1.775, 6.316, 12.932], [12.423, 1.715, 10.17], [5.915, 2.542, 9.528], [14.364, 6.437, 9.456], [10.887, 4.628, 11.717], [13.949, 1.246, 7.333], [5.144, 0.111, 14.222], [6.102, 8.535, 4.029], [13.425, 4.679, 0.077], [13.23, 6.466, 6.025], [4.677, 9.746, 7.208], [1.818, 14.15, 5.684], [4.885, 0.897, 4.506], [7.224, 4.46, 12.636], [2.57, 13.921, 2.116], [8.643, 6.104, 0.506], [8.692, 5.967, 9.784]], "Se": [[7.472, 9.975, 11.94], [3.623, 2.013, 9.751], [12.712, 4.522, 4.686], [11.985, 13.763, 9.377], [13.367, 11.617, 12.589], [7.82, 12.368, 0.774], [1.969, 12.534, 3.937], [6.375, 4.962, 0.374], [8.632, 12.088, 8.677], [3.94, 8.987, 3.189], [11.708, 1.302, 6.68], [6.787, 6.351, 11.374], [6.17, 6.178, 4.549], [5.261, 10.783, 9.265], [9.343, 0.545, 3.689], [11.713, 6.499, 7.9], [11.489, 13.428, 0.924], [9.713, 12.979, 12.273], [9.213, 4.68, 2.678], [12.838, 13.113, 4.284], [6.305, 2.795, 4.449], [11.128, 9.658, 10.781], [12.616, 1.147, 12.512], [10.486, 6.875, 11.29], [14.358, 7.865, 12.994], [8.182, 8.101, 8.447], [6.831, 1.311, 1.002], [13.556, 8.395, 4.736], [3.473, 7.599, 14.009], [12.407, 2.969, 1.368], [7.095, 2.351, 11.572], [0.875, 9.543, 2.04], [0.694, 14.251, 0.587], [2.736, 10.828, 6.638], [2.521, 10.876, 13.055], [3.553, 1.77, 13.668], [0.5, 13.434, 7.497], [9.795, 7.798, 4.848], [9.147, 4.221, 6.386], [0.604, 8.823, 9.236], [5.74, 4.489, 8.176], [11.482, 10.242, 6.993], [9.842, 11.027, 3.751], [13.221, 4.45, 12.153], [2.331, 5.717, 10.689], [6.658, 9.977, 5.832], [0.77, 5.617, 7.072], [6.035, 13.272, 4.213], [12.326, 6.571, 1.091], [2.876, 7.247, 4.368], [3.311, 1.654, 2.839], [7.404, 8.606, 1.988], [1.552, 13.899, 11.074], [5.445, 13.539, 12.047], [3.878, 0.467, 6.586], [7.195, 1.181, 7.998], [4.288, 12.706, 1.101], [0.661, 1.855, 5.225], [1.385, 4.591, 0.168], [0.044, 2.644, 9.178], [10.377, 9.607, 0.058], [10.596, 3.218, 9.849], [3.958, 7.533, 7.816], [9.46, 3.923, 13.583]]}}, "run_times": ["melt and quench on a learned NEP in LAMMPS, and an anneal on PET-MAD-S 1.6, 6 runs (100 atoms): 1,339 to 1,362 s each on 4 vCPUs (AMD EPYC).", "r²SCAN+rVV10 relaxation in VASP, 6 runs (100 atoms): 632 to 1,674 s each on 16 vCPUs (AMD EPYC, Intel Xeon).", "r²SCAN response to a field in VASP, 4 runs (100 atoms): 1,299 to 1,549 s each on 16 vCPUs (AMD EPYC).", "r²SCAN+rVV10 force constants in VASP, 4 runs (100 atoms): 442 to 627 s each on 16 vCPUs (AMD EPYC, Intel Xeon).", "r²SCAN+rVV10 elastic constants in VASP, 6 runs (100 atoms): 721 to 1,380 s each on 16 vCPUs (AMD EPYC, Intel Xeon).", "HSE06 levels in VASP, 4 runs (100 atoms): 138 to 206 s each on 16 vCPUs (AMD EPYC).", "r²SCAN optical spectrum in VASP, 4 runs (100 atoms): 346 to 585 s each on 16 vCPUs (AMD EPYC, Intel Xeon)."]}